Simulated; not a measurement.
{"formula": "Pd2ZrIn", "space_group": "Fm-3m", "property": "relaxed structure and ground state", "method": {"name": "vdW-DF-cx", "program": "VASP 6.6.1", "in_general": "The crystal is relaxed with density functional theory in VASP, a plane-wave PAW code, using vdW-DF-cx, a nonlocal van der Waals functional, with spin. DFT starts from a learned potential's guess (PET-MAD or PET-OMat) where that lies near the starting structure, and from the starting structure too where the guess goes far. A few collinear magnetic orders are tried wherever a moment survives, and the relaxation keeps the starting symmetry unless such an order lowers it. All this is at 0 K, for perfectly ordered crystals, without zero-point energy, spin–orbit coupling or a Hubbard U. VASP gives the energies, forces and stresses, and our own optimiser moves the atoms and the cell, with the stress corrected for the finite cutoff."}, "structure": {"cell": {"a": 6.543}, "sites": [["Pd", "8c", 0.25, 0.25, 0.25], ["Zr", "4a", 0, 0, 0], ["In", "4b", 0.5, 0.5, 0.5]], "relaxed_in": "vdW-DF-cx", "starting_structure": "a calculated one from the Materials Cloud three-dimensional crystals database, as copied in the data set Massive Atomic Diversity", "before_relaxation": {"space_group": "Fm-3m", "cell": {"a": 6.531}, "sites": [["Pd", "8c", 0.25, 0.25, 0.25], ["Zr", "4a", 0, 0, 0], ["In", "4b", 0.5, 0.5, 0.5]]}}, "values": {"volume_Å3_per_atom": 17.51, "density_g_per_cm3": 9.93, "formation_energy_eV_per_atom": -0.73, "band_gap_eV": 0.0, "magnetic_order": "none"}, "notes_on_the_results": {"notes": ["Relaxed Pd₂ZrIn: space group Fm-3m, 4 atoms in the primitive cell, 17.51 Å³ per atom, 9.93 g/cm³", "Neighbours: Pd has 4 In at 2.83 Å, 4 Zr at 2.83 Å and 6 Pd at 3.27 Å. Zr has 8 Pd at 2.83 Å and 6 In at 3.27 Å. In has 8 Pd at 2.83 Å and 6 Zr at 3.27 Å.", "Formation energy: −0.730 eV per atom, from fcc Pd (space group Fm-3m), hcp Zr (space group P6_3/mmc) and tetragonal In (space group I4/mmm).", "Magnetism: no moments. No lower state came from starting with parallel spins.", "Band gap (vdW-DF-cx): none, so it is a metal. The density of states at the Fermi level, averaged over about 0.1 eV, is 0.69 per eV per atom."]}, "run_times": {"this_calculation": ["VASP, vdW-DF-cx single point, 3 runs (4 atoms, light settings): from 27 s (7×7×7 k-mesh) to 48 s (7×7×7 k-mesh, spin-polarised) on 16 vCPUs, summing to 1.7 min.", "The learned potential PET-OMat, finite-difference Hessian to precondition DFT's relaxation, 2 runs (4 atoms): 8 to 10 s each on 4 vCPUs (Intel Xeon).", "VASP, vdW-DF-cx relaxation, 2 runs (4 atoms, 3 steps): 65 s (7×7×7 k-mesh) and 2.3 min (12×12×12 k-mesh) on 16 vCPUs.", "VASP, vdW-DF-cx single point with band energies (4 atoms, 9×9×9 k-mesh, bands at 72 k-points): 56 s on 16 vCPUs (AMD EPYC).", "Together these used 98 vCPU-minutes."]}}